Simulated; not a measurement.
{"formula": "Li2CuW2O8", "space_group": "P-1", "property": "dielectric response", "method": {"name": "r²SCAN finite displacements for the vibrations and the Born charges, by forces and Berry phases, and HSE06 perturbation theory for the electronic permittivity, at 0 K, in its magnetic order", "program": "dft", "known_error": "In our tests of this method on magnetic insulators in which HSE06 gave a value, most of them with a U, the electronic permittivity was typically 5% from the measured one (12 crystals, whose mean errors reached 10%), and the static one typically 7% (15, many measured at room temperature, whose mean errors reached 21%)."}, "notes": ["Perturbation theory here doesn't take r²SCAN with spin, so the electronic permittivity is HSE06's, on the same structure.", "The indices and the reflectance, at normal incidence, hold well below the gap and above the vibrations, and the polarisability is by Clausius and Mossotti's relation. A single permittivity is a mean over directions, and the single index and the reflectance follow from the mean electronic permittivity. The principal indices are listed lowest first, and the birefringence is their spread.", "Tensors have x along a and y in the plane of a and b, and a Born tensor is that of the atom at its site's listed position, with a row for each direction of the field. An element's sites are numbered in the structure's order.", "The listed frequencies are harmonic, at Γ and transverse, with each degenerate set given once. Stability away from Γ wasn't calculated.", "The values leave out spin–orbit coupling.", "The remaining notes are on the crystal's structure and ground state.", "r²SCAN can choose the wrong magnetic order, or give one to a crystal that really has none."], "caution": "Some of these results are doubtful; see the notes after them.", "structure": {"cell": {"a": 4.992, "b": 5.451, "c": 5.873, "alpha": 71.35, "beta": 85.11, "gamma": 66.62}, "sites": [["Li", "2i", 0.4394, 0.0782, 0.2272], ["Cu", "1a", 0, 0, 0], ["W", "2i", 0.2243, 0.5395, 0.6616], ["O", "2i", 0.1599, 0.2926, 0.4309], ["O", "2i", 0.223, 0.229, 0.9102], ["O", "2i", 0.2603, 0.7511, 0.8234], ["O", "2i", 0.3549, 0.721, 0.3556]], "relaxed_in": "r²SCAN", "starting_structure": "a measured one from the Crystallography Open Database"}, "values": {"static_permittivity": 13.7, "electronic_permittivity": 4.16, "ionic_permittivity": 9.49, "refractive_index": 2.04, "principal_refractive_indices": [1.954, 2.026, 2.137], "birefringence": 0.183, "reflectance_below_the_gap": 0.117, "electronic_polarisability_Å3_per_formula_unit": 17.0, "static_permittivity_tensor": [[15.7, 0.3, 0.7], [0.3, 11.6, -2.5], [0.7, -2.5, 13.7]], "electronic_permittivity_tensor": [[4.34, 0.19, -0.28], [0.19, 4.04, 0.04], [-0.28, 0.04, 4.11]], "born_charges_e": [{"site": "Li", "mean": 1.27, "tensor": [[1.26, -0.11, -0.07], [0.01, 1.42, -0.08], [0.16, -0.18, 1.12]]}, {"site": "Cu", "mean": 2.47, "tensor": [[1.94, 0.5, -0.02], [0.2, 3.04, 0.03], [-0.66, -0.02, 2.44]]}, {"site": "W", "mean": 5.95, "tensor": [[6.8, 0.54, -0.92], [0.52, 4.99, -0.06], [-0.28, 0.2, 6.06]]}, {"site": "O1", "mean": -1.94, "tensor": [[-3.09, 0.21, -0.88], [0.28, -1.36, -0.1], [-0.82, -0.12, -1.38]]}, {"site": "O2", "mean": -2.17, "tensor": [[-1.68, -1.0, 0.96], [-0.6, -2.14, 1.28], [0.71, 1.35, -2.68]]}, {"site": "O3", "mean": -2.0, "tensor": [[-1.27, -0.62, -0.32], [-0.87, -2.95, -1.31], [-0.48, -1.4, -1.78]]}, {"site": "O4", "mean": -2.34, "tensor": [[-2.99, 0.73, 1.23], [0.56, -1.48, 0.25], [1.03, 0.17, -2.56]]}], "infrared_active_frequencies_cm-1": [101, 168, 185, 249, 271, 294, 313, 329, 350, 374, 392, 423, 458, 476, 555, 731, 769, 895], "permittivity_that_each_adds": [1.57, 0.1, 1.04, 0.66, 0.96, 0.02, 0.23, 0.92, 0.51, 0.65, 0.11, 0.35, 0.13, 0.16, 1.25, 0.31, 0.46, 0.07], "other_optical_frequencies_cm-1": [117, 123, 171, 212, 254, 258, 320, 346, 369, 399, 409, 418, 471, 556, 651, 721, 780, 895], "highest_polar_longitudinal_frequency_cm-1": 956}, "measured": ["Measured: highest zone-centre phonon 908 cm⁻¹ (powder, infrared absorption)."], "ground_state": {"method": "r²SCAN", "program": "dft", "energy_above_hull_meV_per_atom": 0, "magnetic_order": "antiferromagnetic"}, "notes_on_the_results": {"notes": ["Of the 9.49 that the ions add to the mean permittivity, 1.57 comes from the vibration at 101 cm⁻¹ (kinetic energy 83% Cu), 1.25 from that at 555 cm⁻¹ (92% O) and 1.04 from that at 185 cm⁻¹ (50% O and 41% Cu). The polar vibrations' mean frequency, weighted by what each adds and taken over inverse squares, is 199 cm⁻¹.", "The lowest optical vibration's kinetic energy is 83% Cu, and the highest one's 96% O.", "Where the gap without exact exchange is narrow or closed, as it is here, HSE06's electronic permittivity can be far off.", "The structure's symmetry forbids piezoelectricity.", "For comparison, the crystal was relaxed again and calculated wholly in PBEsol, with a U of 7 eV on Cu and 6.2 eV on W. Its volume there is the same. Its gap on the k-mesh is then 1.98 eV. That gives a mean electronic permittivity of 4.80 and a static one of 15.5, with the lowest vibration at 89 cm⁻¹. That relaxation, and any run in PBEsol with phonons or Berry phases, count in this record's times, but not in its values.", "The remaining notes are on the crystal's structure and ground state.", "Without a U, the gap in r²SCAN of a compound with moments on an open d shell can be several times too narrow."]}, "run_times": {"this_property": ["r²SCAN finite-difference Γ-point phonons with their ground state (26 atoms, 64 k-points, spin-polarised): 11 min on 16 vCPUs (Intel Xeon).", "r²SCAN single point with Berry-phase polarisation, 40 runs (26 atoms, 90 k-points, spin-polarised): 17 to 75 s each on 16 vCPUs (Intel Xeon), summing to 33 min.", "HSE06 single point (26 atoms, 18 k-points, spin-polarised): 62 s on 16 vCPUs (Intel Xeon).", "HSE06 DFPT permittivity and Born charges with their ground state (26 atoms, 18 k-points, further k-points of its own for the field's response, spin-polarised): 5.8 min on 32 vCPUs (Intel Xeon).", "PBEsol+U single point, 3 runs (26 atoms, spin-polarised): from 6 s (36 k-points) to 19 s (160 k-points) on 16 vCPUs (AMD EPYC), summing to 32 s.", "PBEsol+U search for the lowest filling of the orbitals (26 atoms, 12 k-points, spin-polarised, light settings): 24 s on 4 vCPUs (AMD EPYC).", "PBEsol+U relaxation (26 atoms, 36 k-points, spin-polarised, 7 steps): 17 s on 16 vCPUs (AMD EPYC).", "PBEsol+U single point with band energies, 2 runs (26 atoms, 160 k-points, spin-polarised): 23 s (bands at 45 k-points) and 33 s (bands at 144 k-points) on 16 vCPUs (AMD EPYC).", "PBEsol+U DFPT Γ-point phonons, permittivity and Born charges with their ground state (26 atoms, 64 k-points, further k-points of its own for the field's response, spin-polarised): 4.4 min on 16 vCPUs (Intel Xeon).", "Together these used 17 vCPU-hours."]}}